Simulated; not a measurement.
{"formula": "BaCuSi2P3", "space_group": "P2_1/m", "property": "point defect", "of": {"defect": "Se on P's site", "site": ["P", "4f", 0.3785, 0.5539, 0.2467]}, "method": {"name": "HSE06 supercell at one k-point, with the atoms held where r²SCAN left them after a search in PBEsol, and corrected for its size", "program": "VASP 6.6.1, with our DFT code for the band gap and the permittivities, and pydefect 0.10.1 for the correction", "known_error": "Twenty donors' levels were 0.13 eV from measured ones on average, but the eight deeper than 0.1 eV were 0.3 off and the worst 1.2."}, "notes": ["Charges from +1 to −1 were calculated, in a supercell of 56 atoms whose images lie 9.5 Å apart. There, at one mean-value k-point, away from Γ, VASP relaxed twelve defect structures with PBEsol, and then, with r²SCAN, the best at each charge that the defect held. A relaxation stops, often at its first step in the second functional, once it is predicted to gain under 4 meV more in the first or 8 meV in the second, and that gain is counted. One that runs out of steps may have up to 50 meV left. The size correction (after Kumagai and Oba) uses a static permittivity of 13.0 to 17.2 by axis. Of two sites it is on the one that is lowest at a charge of +1, by 0.05 eV in PBEsol. Its other charges were started only there, and on another site its levels may differ.", "Only the nearest neighbours are listed, so longer bonds may be left out."], "caution": "Some of these results are doubtful; see the notes after them.", "values": {"host_band_gap_eV": 1.14, "stable_charges": null, "transition_levels": [{"charges": "+1/-1", "above_valence_band_eV": null, "below_conduction_band_eV": null}]}, "structure": {"cell": {"a": 4.56, "b": 10.198, "c": 6.97, "beta": 109.24}, "sites": [["Ba", "2e", 0.2207, 0.25, 0.0088], ["Cu", "2e", 0.4138, 0.25, 0.5973], ["Si", "4f", 0.231, 0.559, 0.5274], ["P", "2e", 0.9147, 0.25, 0.3685], ["P", "4f", 0.3785, 0.5539, 0.2467]], "relaxed_in": "r²SCAN", "starting_structure": "a calculated one from the Open Quantum Materials Database"}, "ground_state": {"method": "r²SCAN", "program": "our DFT code", "energy_above_hull_meV_per_atom": 8, "magnetic_order": "none"}, "notes_on_the_results": {"notes": ["VASP then ran HSE06 on two of the defect's structures and on the perfect cell, with the atoms held. Those are the states that were stable in r²SCAN or might become so, and the hybrid hasn't tested any other charge. The valence-band top is the perfect cell's highest level, moved by r²SCAN's step from its k-point to the true top, and the gap of 1.1 eV is HSE06's by our DFT code.", "As the Fermi level rises through the gap, the defect's charge seems to go from +1 to −1. (+1/−1) isn't settled: at a charge of 0, the search for a trapped electron found only one that has at most a quarter of its orbital on any one atom, and whose depth this method can't give. Whatever that state's energy, the charges +1 and −1 cross 1.04 eV above the valence-band top and 0.10 eV below the conduction-band bottom, so the donor level is at least that deep. The charge of −1 may not be stable at all, since the state at a charge of 0 may lie lower.", "Counting from the valence-band top, the study from r²SCAN's energies, in the same gap, has (+1/−1) unsettled at 1.00 eV.", "At a charge of +1, it has 2 Si at 2.41 Å and 1 Cu at 2.48 Å, where P had 2 Si at 2.27 Å and 1 Cu at 2.32 Å. At a charge of −1, it has 1 Si at 2.31 Å and 1 Cu at 2.81 Å, where P had 2 Si at 2.27 Å and 1 Cu at 2.32 Å (of which 1 Si is now 3.18 Å away), and lies 0.9 Å off the site.", "The remaining notes are on the crystal's structure and ground state.", "At its size, the gap in r²SCAN is typically 20 to 40% too narrow, by our tests, and can be under half the real one."]}, "run_times": {"this_property": ["Our DFT code, r²SCAN single point (14 atoms, 40 k-points): 11 s on 4 vCPUs (AMD EPYC).", "Our DFT code, HSE06 single point with band energies (14 atoms, 48 k-points, bands at 2 k-points): 2.7 min on 16 vCPUs (AMD EPYC).", "Our DFT code, r²SCAN single point with band energies (14 atoms, 81 k-points, bands at 4 k-points): 10 s on 4 vCPUs (AMD EPYC).", "Our DFT code, r²SCAN DFPT Γ-point phonons, permittivity and Born charges with their ground state (14 atoms, 90 k-points, further k-points of its own for the field's response): 2.5 min on 16 vCPUs (AMD EPYC).", "pydefect, finite-size charge corrections, 19 runs: 2 to 4 s each on 4 vCPUs, summing to 50 s.", "Its runs, timed or not, include those on the perfect crystal, and the semilocal search for the defect's structures."]}}